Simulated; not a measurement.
{"formula": "LaYIr4", "space_group": "F-43m", "property": "Mössbauer parameters", "of": {"nucleus": "193Ir"}, "method": {"name": "r²SCAN", "program": "dft", "known_error": "These runs use's own PAW data, which differ from the ground state's."}, "notes": ["Spin–orbit coupling is left out, which can move the gradients at and beside Ir. In our tests it moved some heavy elements' by next to nothing, and Bi's in Bi₂Se₃ by over half."], "caution": "The crystal's structure or ground state is in some doubt; see the notes after the results.", "structure": {"cell": {"a": 7.626}, "sites": [["La", "4a", 0, 0, 0], ["Y", "4c", 0.25, 0.25, 0.25], ["Ir", "16e", 0.6247, 0.6247, 0.6247]], "relaxed_in": "r²SCAN", "starting_structure": "a calculated one from the Alexandria database"}, "values": {"sites": {"Ir": {"isomer_shift_mm_per_s": 1.06, "quadrupole_splitting_mm_per_s": -3.62, "Vzz_1e21_V_per_m2": -23.4, "asymmetry": 0, "Vzz_axis": "along ⟨111⟩"}}}, "ground_state": {"method": "r²SCAN", "program": "dft", "energy_above_hull_meV_per_atom": 28, "magnetic_order": "none"}, "notes_on_the_results": {"notes": ["The parameters are for atoms at rest. Velocities are for the γ ray of 73 keV. The splitting has the sign of eQVzz, for the ground level's tabulated quadrupole moment Q of +751 mb (Stone, IAEA, INDC(NDS)-0833, 2021).", "By Löwdin's projections in the DFT code, Ir's d orbitals hold 7.99 electrons, and dxy + dx²−y² − (dxz + dyz)/2 − dz² is +0.26, with z along the axis of Vzz. These counts move charge from anions to cations, so they compare only between sites with like neighbours, and to about 0.03 electron. A positive imbalance makes Vzz more positive, but uneven p orbitals, which aren't counted, often outweigh it.", "The isomer shift is against Ir metal, from the density at the nucleus by a straight line that is fitted to the measured shifts of 7 sites. So few sites make the known error itself unsure, and five of them are complex ions, which we calculated in salts of our own choice.", "The remaining notes are on the crystal's structure and ground state.", "Spin–orbit coupling takes the ground state's density of states at the Fermi level from 0.40 to 0.68 per eV per atom. So large a change may come from a sharp peak, and is then unreliable."]}, "run_times": {"this_property": ["r²SCAN single point with electric field gradients (6 atoms, 15×15×15 k-mesh): 52 s on 4 vCPUs (Intel Xeon).", "r²SCAN single point with electric field gradients on a coarser k-mesh as a check (6 atoms, 12×12×12 k-mesh): 25 s on 4 vCPUs (Intel Xeon).", "r²SCAN single point (6 atoms, 9×9×9 k-mesh): 12 s on 4 vCPUs (AMD EPYC).", "Together these used 5.9 vCPU-minutes."]}}